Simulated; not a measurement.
{"formula": "CsAgCl2", "space_group": "Cmcm", "property": "point defect", "of": {"defect": "Sr on Ag's site"}, "method": {"name": "r²SCAN+rVV10 supercell at one k-point, searched from several starting structures in PBEsol, corrected for its size, and set against HSE06's band edges", "program": "VASP 6.6.1, with our DFT code for the band edges and the permittivity, and pydefect 0.10.1 for the correction"}, "notes": ["Charges from +1 to −1 were calculated, in a supercell of 48 atoms whose images lie 11.2 Å apart. There, at one mean-value k-point, away from Γ, VASP relaxed ten defect structures with PBEsol, and then, with r²SCAN+rVV10, the best at each charge that the defect held. A relaxation stops, often at its first step in the second functional, once it is predicted to gain under 4 meV more in the first or 8 meV in the second, and that gain is counted. One that runs out of steps may have up to 50 meV left. The size correction (after Kumagai and Oba) uses a static permittivity of 6.0 to 9.3 by axis.", "Only the nearest neighbours are listed, so longer bonds may be left out.", "The remaining notes are on the crystal's structure and ground state.", "r²SCAN+rVV10 puts Cu's and Ag's filled d levels too high, so such a compound's gap is typically 1 to 2 eV too narrow, and can close."], "caution": "Some of these results are doubtful; see the notes after them.", "values": {"stable_charges": null, "transition_levels": null, "formation_energy_with_fermi_level_at_valence_band_top_eV": null, "formation_energy_with_fermi_level_in_mid_gap_eV": null}, "structure": {"cell": {"a": 4.348, "b": 19.109, "c": 5.576}, "sites": [["Cs", "4c", 0, 0.0838, 0.25], ["Ag", "4c", 0, 0.3007, 0.25], ["Cl", "4c", 0, 0.4325, 0.25], ["Cl", "4c", 0, 0.724, 0.25]], "relaxed_in": "r²SCAN+rVV10", "starting_structure": "a measured one from the Crystallography Open Database"}, "ground_state": {"method": "r²SCAN+rVV10", "program": "our DFT code", "energy_above_hull_meV_per_atom": 0, "magnetic_order": "none"}, "notes_on_the_results": {"notes": ["The band edges are HSE06's, by our DFT code, 3.8 eV apart. Aligned by the mean electrostatic potential, HSE06's valence-band top lies 0.69 eV below r²SCAN+rVV10's, and its conduction-band bottom 0.35 eV above r²SCAN+rVV10's, whose gap is 2.76 eV with the supercell's settings. Unless it is said below, a deep level stays put while those edges move, so its depth changes by that edge's shift.", "The defect's levels aren't settled, since at a charge of −1 the whole cell rearranged. Started from the same rearrangement, the perfect supercell gains nothing that matters in PBEsol, so the rearrangement is the defect's own, and reaches too far for this cell.", "The study goes on without counting those runs of the defect, so none of the numbers below is settled. That leaves no calculated state at a charge of −1, though one there may be stable. It may lie far lower, so any formation energy below may be far too high, and any charge beyond those that were calculated is a guess. As the Fermi level rises through the gap, the defect's charge goes from +1 to 0. (+1/0) lies 3.01 eV above the valence-band top and 0.78 eV below the conduction-band bottom: its electron traps itself on a pair of Ag that were 4.49 Å apart. That comes from the closed shell's own orbital, counted from the band edge, which avoids the self-interaction that spreads such a carrier. This level moves with that edge, so HSE06's shift is no part of its depth. In our tests an electron that spreads this far over its neighbours came out up to 1 eV deeper than in HSE06, where that charge often wasn't stable.", "At a charge of +1, it has 5 Cl at 2.74 to 2.83 Å, where Ag had 5 Cl at 2.52 to 2.83 Å. At a charge of 0 the defect has the trapped electron. It is shared by two Ag, which close from 4.49 to 2.82 Å and hold 34% and 21% of its orbital.", "Formation energy, not settled: 1.86 eV with the Fermi level in mid-gap (−0.03 eV at the valence-band top and 2.98 eV at the conduction-band bottom), under the conditions of growth that favour the defect most, with chemical potentials, counted from the elements at 0 K, of −6.10 eV for Sr and 0.00 eV for Ag, in equilibrium with elemental Ag, solid CsCl from the Materials Project and solid CsSr₂Cl₅ (structure by analogy). Where the energy is below zero, the defect would form until it had moved the Fermi level.", "At a charge of 0 the defect can capture a hole from the valence-band top, which frees 3.01 eV. Its luminescence isn't settled, since its levels aren't, so these numbers are only for information. The atoms then move, by 16.9 amu^½ Å in mass-weighted distance, and give 1.50 eV to phonons, so the emission peaks at 1.52 eV. Of that relaxation, 0.29 eV is the correction for the cell's size, mostly for the ions' polarisation beyond it. The motion and its forces are only those within the cell. By the forces that set off that motion, the phonons' mean energy is 17 meV, and so the Huang–Rhys factor is 88. That makes the band 0.38 eV wide at half its height in the cold, and 0.67 eV at 300 K. The two states' parabolas cross 0.38 eV up, which is the classical barrier to capture without light. Any error in HSE06's gap passes into these energies.", "At a charge of −1 at least one starting structure didn't settle, or rearranged the whole cell, and is left out. At a charge of −1 the extra electrons spread widely from each of the search's usual starting structures that settled in PBEsol, whose conduction band lies too low. So four distorted starting structures were relaxed again at a k-point where that band lies 0.72 eV higher. The lowest structure that kept those electrons localised is the best at that charge back at the usual k-point, but its distortion reaches too far for this cell. A DX centre isn't ruled out.", "These further numbers aren't settled. A state at a charge of −1 isn't counted, since the whole cell rearranged. If it is counted, then by r²SCAN+rVV10's own states, at +1 and −1, without the trapped one, (+1/−1) lies 0.65 eV below the conduction-band bottom."], "on_the_method": {"known_error": "Twenty donors' levels were 0.15 eV from measured ones on average, but the seven deeper than 0.1 eV were 0.4 off and the worst 1.4; formation energies were 0.5 eV off for Schottky and Frenkel pairs, nearly all in halides, and a like calculation of neutral oxygen vacancies was 0.8 eV off."}}, "run_times": {"this_property": ["Our DFT code, r²SCAN single point, 2 runs (8 atoms): 7 s (40 k-points) and 11 s (160 k-points) on 4 vCPUs (AMD EPYC).", "Our DFT code, r²SCAN single point with band energies, 4 runs (8 atoms, 40 k-points): from 6 s (bands at 10 k-points) to 14 s (bands at 76 k-points) on 4 vCPUs (AMD EPYC), summing to 37 s.", "Our DFT code, HSE06 single point with band energies (8 atoms, 48 k-points, bands at 1 k-point): 39 s on 16 vCPUs (Intel Xeon).", "Our DFT code, r²SCAN single point with band energies (8 atoms, 100 k-points, bands at 4 k-points): 12 s on 4 vCPUs (Intel Xeon).", "Our DFT code, r²SCAN DFPT Γ-point phonons, permittivity and Born charges with their ground state (8 atoms, 40 k-points, further k-points of its own for the field's response): 38 s on 16 vCPUs (Intel Xeon).", "pydefect, finite-size charge corrections, 17 runs: 2 to 4 s each on 4 vCPUs (AMD EPYC), summing to 39 s.", "Its runs, timed or not, include those on the perfect crystal, and any on an element, but not those behind its hull of competing phases."]}}